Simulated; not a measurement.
{"formula": "Mg2FeNi5B2", "space_group": "P4/mbm", "property": "orbital make-up of the electronic states", "method": {"name": "r²SCAN, with Löwdin's projections of the states", "program": "our DFT code", "known_error": "In our tests on 61 crystals, our DFT code and VASP agreed within 0.05 eV on a centre and 1 point on a share nine times in ten, but another choice of orbitals often changes a share by 10 to 60% of itself, and typically moves a centre by 0.1 eV, or by 0.3 for an early metal's d and 0.7 for a metal's p."}, "notes": ["Our DFT code projects the states on free atoms' orbitals, made orthogonal by Löwdin's method, and our own script averages over energy, so counts and shares are approximate.", "A shell's centre is the mean energy of the middle 80% of its filled states, over all its element's atoms, and its marks are the means around their 10% and 90% points. Its count includes its share of the bonds, so a formally empty shell has one too.", "Energies are from the Fermi level, and states are counted down to −12 eV, or −17 for B 2p. A shell may have gaps between its marks, so its centre is a mean and needn't be a level. Weight in a distant band can pull a mark far out, and the centre too.", "Densities of states are of both spins, and are converged to about 5%, except beside narrow peaks and in dips. Those at the Fermi level are averaged over about 0.1 eV, so beside a steep edge they take in its tail.", "The rest of the states lies in shells that aren't named, such as most elements' outer s, or in no orbital, as between the atoms. Most metals' empty p shells aren't projected on, so their neighbours' counts and shares take in part of that weight.", "The remaining notes are on the crystal's structure and ground state.", "r²SCAN puts the magnetic metals Cr, Fe and Co too low in energy beside many of their compounds, so one that has been made can seem unstable, most of all where that element is among its competing phases.", "r²SCAN can give a metal moments that are too large, or that the real one lacks, and can choose the wrong order."], "structure": {"cell": {"a": 8.685, "c": 2.871}, "sites": [["Mg", "4g", 0.1774, 0.6774, 0], ["Fe", "2a", 0, 0, 0], ["Ni", "2c", 0, 0.5, 0.5], ["Ni", "8j", 0.0684, 0.2227, 0.5], ["B", "4g", 0.3788, 0.8788, 0]], "relaxed_in": "r²SCAN", "starting_structure": "a calculated one from the Alexandria database"}, "values": {"filled_shells": {"Fe 3d": {"electrons_per_atom": 6.6, "centre_eV": -3.22, "lower_mark_eV": -4.8, "upper_mark_eV": -0.9}, "Ni 3d": {"electrons_per_atom": 8.9, "centre_eV": -2.46, "lower_mark_eV": -4.4, "upper_mark_eV": -1.2}, "B 2p": {"electrons_per_atom": 3.0, "centre_eV": -4.57, "lower_mark_eV": -7.1, "upper_mark_eV": -1.3}}, "states_at_the_fermi_level_per_eV_per_atom": 0.48, "mean_states_per_eV_per_atom_in_ranges_from_the_fermi_level": {"−1.5 to 0 eV": 0.65, "−0.3 to 0 eV": 0.59, "0 to 0.3 eV": 0.39, "0 to 1.5 eV": 0.43}, "shares_at_the_fermi_level_percent": {"Ni 3d": 56, "Fe 3d": 12, "B 2p": 11, "the rest": 21}, "states_at_the_fermi_level_per_eV_per_atom_of_its_element": {"Fe 3d": 0.57, "Ni 3d": 0.55, "B 2p": 0.26}}, "ground_state": {"method": "r²SCAN", "program": "our DFT code", "energy_above_hull_meV_per_atom": 45, "magnetic_order": "ferromagnetic"}, "notes_on_the_results": {"notes": ["Within 1.5 eV of the Fermi level the density of states, per eV and atom and averaged over about 0.1 eV, is highest (1.74) at the lower end of that range. Within 1.5 eV of the Fermi level it is lowest (0.23) at +1.30 eV."]}, "run_times": {"this_property": ["Our DFT code, r²SCAN single point with density of states (20 atoms, 192 k-points, 1,472-point k-mesh for the density of states, spin-polarised): 2.4 min on 16 vCPUs (Intel Xeon)."]}}